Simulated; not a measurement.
{"formula": "MgGa2Se2S2", "space_group": "R-3m", "property": "phonon spectrum", "method": {"name": "harmonic phonons by finite displacements in r²SCAN+rVV10", "program": "The DFT code for the forces and phonopy 4.13 for the interpolation, with our own scripts for the force constants and sums", "known_error": "In our tests of r²SCAN on insulators without moments, the highest optical frequency at Γ, without any longitudinal shift, was typically 1.3% from the measured one (91 crystals) and the entropy at 298 K 1.2% (62), with nine in ten within about 6 and 4%, but one soft polar mode was 30% too low."}, "notes": ["The force constants are from frozen waves at 8 distinct wavevectors, on a superlattice that is at least 15 Å across.", "The LO–TO splitting is from Born charges and ε∞ found by perturbation theory with r²SCAN.", "The sums over the modes are given whether or not the crystal survives to each temperature, and leave out anharmonicity and thermal expansion.", "An instability between the calculated wavevectors could be missed, as could a weak one to a uniform strain.", "The Debye temperature is that of a Debye spectrum with the same mean frequency, and can lie far from the usual one, which rests on the sound waves.", "The dispersion's lines are in the reciprocal axes of the conventional cell, and run from Γ up to the wave that doubles the primitive cell. A point with * is interpolated, which is least sure for the lowest branches, and can make a real mode imaginary. At ζ = 0 the longitudinal modes have their shift for that direction.", "Wavevectors q are in the reciprocal axes of the conventional cell.", "The remaining notes are on the crystal's structure and ground state.", "The gap in r²SCAN+rVV10 is typically 20 to 30% too narrow, by our tests."], "values": {"has_imaginary_modes": false, "highest_frequency_cm-1": 461, "optical_frequencies_at_gamma_cm-1": [38, 38, 65, 65, 94, 173, 173, 200, 204, 204, 204, 204, 239, 288, 288, 312, 420, 461], "frequencies_at_zone_boundary_cm-1": {"q = (0, 0, 3/2)": [17, 17, 32, 33, 33, 65, 65, 87, 173, 173, 204, 204, 204, 204, 205, 239, 288, 288, 314, 458, 461], "q = (0, 1/2, 1)": [78, 81, 96, 98, 102, 113, 128, 155, 191, 200, 201, 212, 223, 230, 236, 253, 275, 296, 319, 401, 418], "q = (1/2, 0, 1/2)": [80, 80, 96, 99, 102, 110, 129, 154, 191, 199, 202, 213, 223, 232, 232, 255, 275, 296, 320, 401, 418]}, "dispersion_cm-1": {"(ζ, 0, 0)": {"ζ = 0": [0, 0, 0, 38, 38, 65, 66, 94, 173, 173, 200, 204, 204, 204, 228, 239, 288, 312, 333, 420, 461], "ζ = 3/8*": [74, 80, 86, 91, 100, 109, 127, 167, 189, 199, 199, 201, 217, 231, 238, 245, 267, 295, 329, 398, 425], "ζ = 3/4": [58, 61, 67, 81, 91, 105, 110, 159, 177, 183, 200, 201, 211, 226, 237, 247, 261, 292, 335, 401, 438], "ζ = 9/8*": [33, 35, 48, 61, 70, 74, 81, 109, 176, 181, 202, 204, 204, 220, 223, 234, 289, 295, 326, 423, 452], "ζ = 3/2": [78, 81, 96, 98, 102, 113, 128, 155, 191, 200, 201, 212, 223, 230, 236, 253, 275, 296, 319, 401, 418]}, "(ζ, ζ, 0)": {"ζ = 0": [0, 0, 0, 38, 38, 65, 66, 94, 173, 173, 200, 204, 204, 204, 228, 239, 288, 312, 333, 420, 461], "ζ = 1/6*": [65, 80, 83, 86, 102, 111, 112, 160, 171, 204, 204, 206, 213, 218, 237, 241, 255, 302, 329, 397, 434], "ζ = 1/4": [92, 92, 99, 109, 112, 119, 145, 164, 183, 209, 210, 210, 214, 229, 230, 242, 257, 308, 310, 400, 418], "ζ = 1/3*": [101, 101, 103, 113, 117, 119, 150, 183, 183, 213, 214, 218, 219, 219, 220, 239, 262, 305, 305, 407, 407], "ζ = 1/2": [78, 81, 96, 98, 102, 113, 128, 155, 191, 200, 201, 212, 223, 230, 236, 253, 275, 296, 319, 401, 418]}, "(0, 0, ζ)": {"ζ = 0": [0, 0, 0, 38, 38, 65, 65, 94, 173, 173, 204, 204, 204, 204, 204, 239, 288, 288, 314, 458, 461], "ζ = 3/8*": [6, 6, 11, 37, 37, 65, 65, 93, 173, 173, 204, 204, 204, 204, 204, 239, 288, 288, 314, 458, 461], "ζ = 3/4*": [11, 11, 22, 35, 35, 65, 65, 91, 173, 173, 204, 204, 204, 204, 205, 239, 288, 288, 314, 458, 461], "ζ = 9/8*": [15, 15, 29, 34, 34, 65, 65, 88, 173, 173, 204, 204, 204, 204, 205, 239, 288, 288, 314, 458, 461], "ζ = 3/2": [17, 17, 32, 33, 33, 65, 65, 87, 173, 173, 204, 204, 204, 204, 205, 239, 288, 288, 314, 458, 461]}}, "density_of_states": {"bin_width_cm-1": 25, "percent_of_modes": [0, 2, 4, 14, 11, 3, 5, 6, 20, 11, 4, 3, 5, 2, 0, 2, 5, 2, 0]}, "mean_frequency_cm-1": 201, "mean_frequency_by_element_cm-1": {"Mg": 238, "Ga": 179, "Se": 156, "S": 252}, "debye_temperature_of_the_mean_frequency_K": 387, "widest_gap_cm-1": 58, "branch_groups": [{"branches": 19, "range_cm-1": [0, 338], "kinetic_energy_percent": {"Se": 32, "Ga": 29, "S": 24, "Mg": 16}}, {"branches": 2, "range_cm-1": [396, 461], "kinetic_energy_percent": {"S": 75, "Ga": 24}}], "zero_point_energy_meV_per_atom": 37.5, "vibrational_free_energy_meV_per_atom": {"50 K": 37, "100 K": 34, "200 K": 17, "298 K": -9, "600 K": -133, "1000 K": -356}, "vibrational_entropy_J_per_K_mol_atoms": {"50 K": 2.9, "100 K": 9.6, "200 K": 21.7, "298 K": 30.3, "600 K": 46.9, "1000 K": 59.5}, "isochoric_heat_capacity_J_per_K_mol_atoms": {"50 K": 5.9, "100 K": 13.7, "200 K": 20.6, "298 K": 22.7, "600 K": 24.4, "1000 K": 24.7}, "isochoric_specific_heat_at_298_K_J_per_g_K": 0.412, "mean_on_site_force_constant_N_per_m": {"Mg": 91, "Ga": 170, "Se": 132, "S": 144}, "rms_displacement_along_one_axis_at_298_K_Å": {"Mg": 0.113, "Ga": 0.099, "Se": 0.096, "S": 0.102}, "rms_displacement_along_one_axis_at_0_K_Å": {"Mg": 0.06, "Ga": 0.044, "Se": 0.042, "S": 0.053}, "rms_displacement_by_axis_at_298_K_Å": {"Mg": {"c": 0.121, "perpendicular to c": 0.108}, "Ga": {"c": 0.103, "perpendicular to c": 0.098}, "Se": {"c": 0.103, "perpendicular to c": 0.092}, "S": {"c": 0.099, "perpendicular to c": 0.104}}}, "structure": {"cell": {"a": 3.806, "c": 37.604}, "sites": [["Mg", "3a", 0, 0, 0], ["Ga", "6c", 0, 0, 0.2401], ["Se", "6c", 0, 0, 0.1227], ["S", "6c", 0, 0, 0.2982]], "relaxed_in": "r²SCAN+rVV10", "starting_structure": "a calculated one, made by putting other elements into a structure from the Materials Project or the Crystallography Open Database and relaxing it with the learned potential PET-OMat"}, "ground_state": {"method": "r²SCAN+rVV10", "program": "dft", "energy_above_hull_meV_per_atom": 0, "magnetic_order": "none"}, "notes_on_the_results": {"notes": ["The optical frequencies at Γ are without the shift of the longitudinal modes, which takes none above the highest.", "The zone's boundary is listed only where a wave doubles the cell. The softest mode there has 39% of its kinetic energy on Se, 35% on Ga and 19% on S, and moves the atoms mostly perpendicular to c."]}, "run_times": {"this_property": ["r²SCAN+rVV10 single point, 9 runs (7 atoms, 128 k-points): 10 to 24 s each on 4 vCPUs (AMD EPYC), summing to 3.1 min.", "r²SCAN+rVV10 single point, 46 runs: from 8 s (14 atoms, 64 k-points) to 29 s (28 atoms, 32 k-points) on 16 vCPUs, summing to 13 min.", "r²SCAN DFPT permittivity and Born charges with their ground state (7 atoms, 98 k-points, further k-points of its own for the field's response): 13 s on 16 vCPUs (AMD EPYC).", "phonopy, phonon spectrum and thermal properties from given force constants (7 atoms): 2 s on 4 vCPUs (AMD EPYC).", "phonopy, phonon density of states from given force constants (7 atoms): 2 s on 4 vCPUs (AMD EPYC).", "phonopy, phonon dispersion from given force constants (7 atoms): 2 s on 4 vCPUs (AMD EPYC).", "Together these used 3.7 vCPU-hours."]}}